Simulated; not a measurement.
{"material": "amorphous Fe₄₆Ni₃₀P₂₄", "nominal_atomic_percent": {"Fe": 46.0, "Ni": 30.0, "P": 24.0}, "how_its_cells_were_made": "The learned potential PET-OMat-S 1.0 cooled 4 melts of about 100 atoms (starting temperature 1500 to 1600 K) at 17 to 18 K/ps, with its pressure corrected to DFT's, to 45% of their starting temperature, and then to 300 K in a few ps. VASP, in r²SCAN at one k-point, with collinear spin from a ferromagnetic start, then relaxed each glass's atoms and volume at 0 K. So fast a quench leaves more disorder than a real glass has, and the composition may really crystallise or unmix.", "cell": "Number 2 of 4. One cell's values scatter about the glass's.", "atoms_in_the_cell": {"Fe": 46, "Ni": 30, "P": 24}, "structure": {"method": "A learned potential's quench, relaxed in r²SCAN by VASP.", "cubic_cell_side_angstrom": 10.465, "positions_angstrom": {"Fe": [[4.22, 7.38, 4.77], [8.15, 4.22, 0.12], [9.55, 5.8, 1.47], [1.02, 6.87, 10.14], [8.31, 5.64, 4.14], [2.03, 7.1, 5.79], [3.15, 10.41, 1.37], [6.36, 6.21, 6.09], [0.3, 7.13, 3.47], [4.44, 8.07, 7.41], [4.47, 3.62, 8.85], [8.55, 7.92, 5.33], [9.26, 3.03, 4.78], [9.64, 0.4, 1.08], [1.57, 1.73, 0.55], [3.77, 3.13, 4.17], [1.86, 8.15, 8.19], [5.65, 5.21, 10.36], [1.54, 1.13, 3.03], [5.02, 1.62, 5.55], [5.9, 1.79, 8.33], [9.74, 8.22, 1.05], [0.51, 9.59, 6.17], [6.77, 3.38, 4.29], [10.03, 2.79, 1.64], [10.41, 5.55, 5.42], [6.56, 10.39, 6.45], [2.31, 5.2, 4.16], [7.63, 2.32, 6.66], [1.27, 3.04, 4.71], [1.86, 0.47, 8.14], [7.63, 1.9, 0.7], [10.06, 1.75, 9.64], [3.57, 6.77, 10.07], [10.29, 1.65, 7.01], [8.8, 0.12, 5.69], [1.63, 2.89, 8.65], [2.26, 8.13, 1.21], [2.13, 9.3, 4.05], [7.02, 5.81, 1.92], [2.48, 1.08, 5.64], [8.55, 6.22, 7.31], [3.57, 1.39, 9.7], [2.72, 4.08, 6.75], [8.58, 1.33, 3.1], [0.55, 4.24, 0.02]], "Ni": [[0.04, 4.63, 3.24], [2.97, 3.98, 0.21], [5.61, 0.14, 0.29], [6.92, 4.3, 8.2], [9.98, 9.61, 3.57], [7.24, 8.32, 7.65], [0.69, 5.69, 7.84], [5.92, 1.17, 2.82], [6.08, 3.58, 1.9], [8.2, 0.43, 8.23], [6.74, 8.27, 1.54], [4.25, 0.05, 7.56], [9.46, 3.9, 8.28], [0.98, 9.64, 10.11], [5.33, 3.77, 6.42], [9.68, 8.03, 8.77], [3.47, 9.35, 9.57], [7.83, 6.88, 10.2], [4.46, 5.74, 7.84], [5.73, 8.11, 9.68], [6.44, 7.3, 3.74], [1.84, 5.76, 1.73], [5.23, 5.15, 3.77], [4.84, 9.23, 2.95], [1.83, 3.44, 2.32], [7.93, 9.44, 10.17], [4.43, 9.76, 5.22], [3.88, 2.21, 1.78], [7.32, 9.64, 3.82], [4.48, 6.71, 2.05]], "P": [[0.21, 0.95, 4.78], [7.81, 4.47, 6.1], [7.98, 2.5, 8.98], [0.94, 9.76, 1.89], [2.7, 9.31, 6.41], [8.27, 3.83, 2.56], [9.53, 5.79, 9.48], [7.43, 10.33, 1.68], [10.19, 10.13, 8.38], [6.17, 9.98, 8.66], [2.62, 7.25, 3.26], [4.11, 5.38, 5.65], [0.51, 3.75, 6.71], [6.43, 6.43, 8.48], [6.21, 8.42, 5.56], [10.38, 7.49, 6.67], [3.88, 4.52, 2.15], [4.52, 8.58, 0.91], [5.37, 2.49, 0.16], [3.62, 2.14, 7.41], [2.56, 5.18, 8.87], [3.82, 0.72, 3.56], [8.51, 7.68, 2.95], [7.07, 1.24, 4.73]]}}, "density": {"method": "The volume that VASP's r²SCAN gave after the learned potential's quench.", "known_error": "Against 31 measured amorphous metals it was 3% high on average, and its root-mean-square error in a change was 9%.", "g_per_cm3": 7.35}}